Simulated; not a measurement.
{"formula": "CsNiCr2O8", "space_group": "P-1", "property": "relaxed structure and formation energy", "method": {"name": "r²SCAN+U (U = 2.4 eV on Ni and 1 eV on Cr)", "program": "dft", "known_error": "On oxides and halides with a U in our tests, it missed measured formation enthalpies by 0.03 eV per atom and volumes by 1% on average. Its competing phases and elements may have used any of our builds. Put on one zero, their energies agreed within 0.13 meV per atom in nine of ten, but about one magnetic run in fifty ended in another state."}, "notes": ["DFT took every step of the relaxation. No distortion of lower symmetry was looked for, except any that an order of spins or orbitals brings, so the crystal may be unstable against one.", "The hull is built from a list of measured and predicted phases of these elements, in the same method. Most of those were relaxed by a learned potential and then loosely by DFT, which in a few left the potential's cell as it was.", "The energies of the metals with a U, and of O₂, F₂ and Cl₂, each have a shift that is fitted to measured formation enthalpies.", "A label such as O1 counts that element's sites, in the structure's order.", "The formation energy is relative to bcc Cs, Ni's fitted energy, Cr's fitted energy and O₂'s fitted energy.", "Our list of phases has no other structure of this formula, so none was compared.", "In our tests on oxides, the gap in r²SCAN with a U missed measured ones by 0.5 eV on average, and was about as often too wide as too narrow.", "r²SCAN+U can choose the wrong magnetic order, or give one to a crystal that really has none."], "caution": "Some of these results are doubtful; see the notes after them.", "structure": {"cell": {"a": 5.051, "b": 5.099, "c": 8.409, "alpha": 91.67, "beta": 90.34, "gamma": 118.95}, "sites": [["Cs", "1a", 0, 0, 0], ["Ni", "1b", 0, 0, 0.5], ["Cr", "2i", 0.3407, 0.678, 0.3061], ["O", "2i", 0.0567, 0.7397, 0.361], ["O", "2i", 0.2835, 0.3537, 0.3637], ["O", "2i", 0.3228, 0.0466, 0.6307], ["O", "2i", 0.3391, 0.6707, 0.1149]], "relaxed_in": "r²SCAN+U (U = 2.4 eV on Ni and 1 eV on Cr)", "before_relaxation": {"source": "a calculated one from the Alexandria database", "space_group": "P-3", "cell": {"a": 5.431, "c": 8.354}, "sites": [["Cs", "1a", 0, 0, 0], ["Ni", "1b", 0, 0, 0.5], ["Cr", "2d", "1/3", "2/3", 0.2964], ["O", "2d", "1/3", "2/3", 0.0995], ["O", "6g", 0.1024, 0.3363, 0.3565]]}}, "values": {"formation_energy_eV_per_atom": -1.607, "energy_above_hull_meV_per_atom": 69, "band_gap_eV": 0.68, "gap_is_direct": false, "least_direct_gap_eV": 0.72, "density_g_per_cm3": 3.71, "volume_Å3_per_atom": 15.78, "magnetic_order": "ferromagnetic", "kind_of_order_is_decided_in_this_method": false, "net_moment_μB_per_formula_unit": 1.0, "dimensions_of_bonding": 3, "is_polar": false, "nearest_neighbours_Å": {"Cr–O": 1.61, "Ni–O": 1.87, "Cs–O": 3.09}, "neighbours": {"Cs": "12 O at 3.09 to 3.48 Å", "Ni": "6 O (4 at 1.87 and 2 at 2.06 Å) [NiO₆ octahedron, uneven bonds]", "Cr": "4 O at 1.61 to 1.68 Å [CrO₄ tetrahedron]", "O1, O2 and O3": "1 Cr at 1.62 to 1.68 Å, 1 Ni at 1.87 to 2.06 Å (Cr–O–Ni 138 to 142°) and 1 Cs at 3.41 to 3.48 Å", "O4": "1 Cr at 1.61 Å and 3 Cs (1 at 3.09, 1 at 3.10 and 1 at 3.11 Å)"}, "shortest_distances_of_other_pairs_Å": {"Ni–Cr": 3.31, "Cs–Cr": 3.9}, "lowest_mixture_of_other_formulas": [{"formula": "NiCrO4", "space_group": "Cmcm", "share_of_atoms": 0.5, "formation_energy_eV_per_atom": -1.564, "structure_is_from": "the Materials Project"}, {"formula": "Cs2Cr2O7", "space_group": "C2/c", "share_of_atoms": 0.458, "formation_energy_eV_per_atom": -1.953, "structure_is_by_analogy": true}, {"formula": "O2", "share_of_atoms": 0.042}], "energy_above_that_mixture_meV_per_atom": 69}, "notes_on_the_results": {"notes": ["Another state ties with parallel spins, which are shown by convention.", "The crystal's relaxation began in space group P-3 with 12 atoms in the primitive cell, and didn't keep that symmetry.", "Through its 6 O, Ni shares corners with 6 Cr. Through its 4 O, Cr shares corners with 3 Ni. That count leaves out Cs.", "The magnetic order is undecided, since the lowest states are too close to rank with confidence.", "The starting structure's symmetry leaves electrons in a partly filled degenerate level, so strains that split it were tried too, and led to this state.", "Occupations of the d shells' natural orbitals, out of 1 for each spin, with U = 1 eV on Cr and 2.4 eV on Ni: Ni, majority 0.99 × 3, 0.98, 0.62 and minority 0.99 × 3, 0.32, 0.20; Cr, majority 0.45 × 3, 0.44, 0.43 and minority 0.44 × 2, 0.43, 0.41, 0.40.", "The electrons with a U may settle in several states, and this is the lowest that a search found in this cell.", "The band gap is indirect, from the zone-boundary point k = (0, 0, 0.5) to a point near k = (0.12, 0.17, 0.08). Both edges of the gap belong to the majority spin. The least direct gap within one spin lies at a point near k = (0.12, 0.04, −0.33). Here k is in the reciprocal axes of the conventional cell."]}, "run_times": {"relaxation_and_ground_state": ["The learned potential PET-OMat, first guess at the structure, which DFT may not use (12 atoms): 10 s on 4 vCPUs (AMD EPYC).", "r²SCAN+U single point, 18 runs (12 atoms): from 12 s (32 k-points, spin-polarised, light settings) to 33 s (60 k-points, spin-polarised) on 4 vCPUs (Intel Xeon), summing to 6.7 min.", "r²SCAN+U single point, 83 runs (spin-polarised): from 7 s (12 atoms, 192 k-points, light settings) to 1.9 min (24 atoms, 144 k-points) on 16 vCPUs, summing to 38 min.", "r²SCAN+U search for the lowest filling of the orbitals, 6 runs (12 atoms, 18 k-points, spin-polarised, light settings): 29 s to 3.9 min each on 4 vCPUs (Intel Xeon), summing to 13 min.", "r²SCAN+U relaxation, 12 runs (spin-polarised): from 13 s (12 atoms, 81 k-points, 8 steps) to 3.7 min (24 atoms, 120 k-points, 12 steps) on 16 vCPUs, summing to 19 min.", "r²SCAN+U single point with band energies, 2 runs (12 atoms, 224 k-points, spin-polarised): 63 s (bands at 83 k-points) and 86 s (bands at 389 k-points) on 16 vCPUs (Intel Xeon).", "Together these used 17 vCPU-hours."]}}